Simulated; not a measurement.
{"material": "amorphous SiO₂/largely crystalline HfO₂ with an oxide layer of 50% Nd and 50% U, at 3.6×10¹⁴ cations/cm²", "family": "thinner and thicker dipole layers between amorphous silica and largely crystalline hafnia", "design": {"dopant": "U", "codopant": "Nd", "share": 50, "cations": 4}, "added_cations_1e14_per_cm2": {"Nd": 1.81, "U": 1.81}, "method": "Learned potentials made this structure. NEP89 quenched the two films, and PET-MAD relaxed them, and then, with every mass set to 25 u, melted the middle of the stack at 5000 K, held it at 3200 K for 4.5 ps, cooled it to 1400 K in 9 ps and then to 100 K, and relaxed it. r²SCAN in our DFT code at 500 eV (PAW, Γ point, dipole correction) then relaxed it for up to 12 steps, towards 0.12 eV/Å. Atoms tagged 0 stayed where the potentials put them, and those tagged 2 moved as one body. The undoped stacks' and crystalline oxides' values were calculated beforehand in our DFT code, with the same PAW files. A threshold shift is the vacuum step of a blank, which is the same stack with a layer of HfO₂, less this stack's. The learned potential is poor for open 4f shells, so it melted La in place of Nd, and only the DFT relaxation tells the two apart. There Nd is trivalent, with its 4f electrons held in the core, so their levels are left out of the gap. The blank's layer has as many cations as this one. What HSE06 adds to the blank is taken from a blank with eight. No cell was tested for whether bonds still join the silica to the hafnia.", "check_against_measurements": "At this dose the method failed its check. With La, Al and Y, mean shifts from the blank were 0.165 V off, where predicting no shift gives 0.166, though the three came out in the measured order. From the stack with no layer, which wasn't the check's zero, they were 0.05 V off. The measured values were interpolated or scaled from other doses, and the other elements and quantities are unchecked at this one. No measured shift was compared for Nd. No measured shift was compared for U.", "limits": "There is no silicon channel, gate metal or fixed charge, and the layer was put at the interface by hand. The potentials have no explicit long-range electrostatics. PET-MAD's energies favour large dipoles more than r²SCAN's do, so it probably exaggerates differences between layers. The slab's free faces can set its gap. The melt's height is fixed by an assumed volume for each oxide, which the added thickness mostly repeats.", "note": "This is one small glass. Its step scatters from glass to glass by 0.6 to 1.2 V, depending on the layer, so only the mean of many is a prediction. A state's shares are as our DFT code divides it among the atoms, and another division would give other shares.", "caution": "Some of these results are doubtful; see the notes after them.", "zero_of_the_shifts": "The blank only adds HfO₂ to HfO₂, which should shift nothing, yet its vacuum step lies 0.21 ± 0.05 V from that of the stack with no layer, for an unknown cause. So the zero of these shifts is unsure by about that much, and those from the blank were mostly more negative than the measured ones.", "threshold_shift_of_all_cells_V": {"mean": -0.228, "standard_error": 0.063, "cells": 125, "mean_from_the_stack_with_no_layer": -0.016}, "r2SCAN": {"vacuum_step_hafnia_less_silica_eV": -1.842, "slab_gap_eV": 2.275, "highest_filled_state_shares": {"O": 0.8, "Si": 0.01, "Hf": 0.01, "Nd": 0.01, "U": 0.18}, "lowest_empty_state_shares": {"O": 0.13, "Si": 0.0, "Hf": 0.01, "Nd": 0.0, "U": 0.86}, "threshold_shift_V": -0.238, "largest_force_left_eV_per_angstrom": 0.08, "dopants": {"Nd": {"effective_coordination_number": 6.49, "oxygen_bond_angstrom": 2.47, "share_of_its_oxygens_on_Si": 0.5, "share_of_its_oxygens_on_Hf": 0.33}, "U": {"effective_coordination_number": 4.22, "oxygen_bond_angstrom": 2.003, "share_of_its_oxygens_on_Si": 0.08, "share_of_its_oxygens_on_Hf": 0.58}}, "Si_O_Si_bridges": 41, "oxygens_on_one_Si": 14, "O_O_bonds": 0}, "structure_from_the_learned_potentials": {"cell_angstrom": [10.5, 10.5, 28.0], "elements": "O O O O O Si O Si O O O O Si O Si O Si O Si O O O O Si O Si Si Si O Si O O O Si O Si Si O Si Si O O Si O O Si O Si O O O O O O O Si Si O O O O Si O O O O O O Si O O Si O Hf O O O O Hf Hf O O Hf O O Hf O O Hf O Hf O O O O O Hf O Hf O O O O O O O Hf O O O Hf Hf Hf O O Hf O Hf Hf O O O Hf Hf Hf O O O O O O Hf Hf Hf O O Hf O O O O O O Hf O O O O Nd O Nd O O O U O U", "tags": "0001011101010110011000000001011011100000001011011100110001011111101111011222212112112211212122221211222212212112211212122211112221121112111112121111111111111", "positions_angstrom": [[1.98, 3.914, 7.803], [7.871, 2.614, 7.921], [5.545, 5.747, 6.425], [5.236, 8.137, 10.356], [4.013, 0.08, 5.845], [0.219, 0.667, 11.577], [3.896, 6.415, 9.064], [1.899, 5.242, 10.886], [9.98, 6.447, 5.043], [9.141, 4.617, 12.954], [4.756, 4.007, 8.193], [7.969, 1.665, 10.122], [0.583, 4.335, 8.533], [7.214, 9.624, 9.735], [4.932, 0.435, 14.528], [0.914, 9.46, 8.783], [7.845, 2.907, 6.306], [4.499, 9.701, 13.54], [2.148, 10.288, 9.386], [8.814, 4.104, 5.785], [8.344, 1.584, 5.471], [6.611, 7.559, 8.102], [1.002, 4.284, 5.389], [5.262, 9.753, 6.461], [1.362, 9.98, 6.269], [8.335, 0.04, 5.993], [10.143, 5.045, 5.884], [0.264, 3.155, 15.754], [5.351, 8.254, 5.838], [7.796, 4.539, 13.872], [0.095, 0.009, 13.039], [2.798, 0.661, 8.097], [7.27, 3.002, 13.779], [8.093, 0.153, 10.646], [3.045, 4.239, 10.311], [9.176, 7.733, 5.682], [5.084, 4.227, 6.623], [10.095, 8.07, 6.978], [2.203, 3.553, 6.215], [0.196, 9.522, 7.334], [6.27, 3.27, 6.055], [4.989, 9.603, 8.048], [4.334, 4.878, 9.537], [9.394, 0.018, 7.248], [10.118, 2.201, 11.892], [5.182, 5.451, 12.442], [2.123, 1.965, 5.91], [3.651, 7.574, 10.223], [9.682, 10.359, 10.595], [6.692, 5.488, 13.097], [6.756, 10.362, 6.332], [8.835, 9.25, 5.064], [3.01, 9.041, 9.977], [7.668, 0.107, 12.209], [10.26, 2.956, 8.705], [2.582, 0.539, 6.497], [6.294, 7.138, 6.555], [6.585, 0.378, 14.518], [7.734, 7.048, 5.874], [4.742, 7.018, 12.656], [8.932, 4.002, 10.451], [9.915, 3.849, 11.793], [8.146, 5.203, 15.319], [4.102, 4.538, 13.205], [1.61, 0.669, 10.677], [10.331, 5.324, 7.486], [5.363, 5.079, 10.81], [0.84, 5.416, 9.683], [8.728, 2.822, 9.299], [4.386, 1.908, 14.249], [3.7, 4.014, 5.807], [6.016, 8.755, 9.051], [6.919, 10.328, 17.75], [1.862, 7.215, 21.429], [5.359, 0.532, 22.957], [0.111, 0.845, 21.13], [5.358, 3.339, 22.895], [10.449, 2.164, 17.113], [8.862, 1.965, 21.424], [5.289, 1.091, 17.47], [0.051, 7.246, 17.132], [1.859, 0.532, 22.952], [3.462, 3.394, 18.806], [2.578, 6.725, 11.206], [5.363, 8.592, 22.903], [5.362, 7.216, 21.433], [1.87, 2.212, 19.339], [1.746, 3.097, 15.169], [3.612, 9.88, 22.528], [2.897, 5.621, 15.747], [0.113, 9.882, 22.526], [7.155, 2.287, 17.224], [3.611, 0.846, 21.137], [8.862, 5.78, 22.954], [5.357, 5.778, 22.956], [7.115, 8.624, 20.952], [0.177, 3.325, 18.782], [0.111, 6.098, 21.135], [8.688, 0.899, 17.391], [5.418, 7.74, 19.002], [1.86, 5.778, 22.95], [3.611, 6.099, 21.134], [1.858, 3.339, 22.889], [7.111, 6.1, 21.141], [9.215, 9.822, 18.472], [3.605, 3.368, 20.939], [0.109, 4.628, 22.519], [4.436, 10.497, 18.795], [0.111, 8.619, 20.948], [9.092, 4.603, 18.704], [1.796, 6.126, 17.32], [3.607, 4.629, 22.521], [5.36, 1.964, 21.428], [8.867, 2.101, 19.255], [1.85, 7.246, 19.274], [7.113, 9.882, 22.533], [5.392, 2.54, 19.251], [1.86, 1.964, 21.421], [7.294, 8.584, 18.703], [1.864, 8.59, 22.898], [8.86, 3.34, 22.893], [0.106, 3.37, 20.936], [3.675, 3.626, 14.972], [8.279, 1.314, 13.905], [0.178, 8.513, 18.846], [3.269, 7.698, 17.105], [7.109, 3.373, 20.942], [7.111, 0.85, 21.143], [8.863, 8.591, 22.906], [9.041, 0.171, 15.533], [1.661, 9.759, 18.61], [7.109, 4.63, 22.525], [7.27, 3.497, 18.828], [3.401, 8.852, 18.796], [8.873, 7.39, 19.35], [8.866, 0.533, 22.954], [8.744, 5.876, 17.088], [1.754, 4.605, 18.612], [0.122, 4.635, 16.559], [7.55, 7.52, 17.058], [4.206, 5.265, 18.289], [3.62, 8.622, 20.947], [0.936, 4.474, 11.937], [8.862, 7.218, 21.434], [1.427, 9.55, 15.465], [8.726, 8.311, 14.017], [5.298, 4.664, 15.76], [4.502, 10.487, 16.03], [3.163, 7.859, 14.428], [5.461, 7.427, 15.34], [6.483, 8.509, 13.165], [3.923, 2.656, 17.025], [6.88, 5.185, 17.877], [0.942, 7.537, 13.927], [5.199, 6.278, 16.886], [9.632, 2.635, 14.754], [10.343, 8.976, 14.717]]}, "structure_after_r2SCAN": {"cell_angstrom": [10.5, 10.5, 28.0], "elements": "O O O O O Si O Si O O O O Si O Si O Si O Si O O O O Si O Si Si Si O Si O O O Si O Si Si O Si Si O O Si O O Si O Si O O O O O O O Si Si O O O O Si O O O O O O Si O O Si O Hf O O O O Hf Hf O O Hf O O Hf O O Hf O Hf O O O O O Hf O Hf O O O O O O O Hf O O O Hf Hf Hf O O Hf O Hf Hf O O O Hf Hf Hf O O O O O O Hf Hf Hf O O Hf O O O O O O Hf O O O O Nd O Nd O O O U O U", "tags": "0001011101010110011000000001011011100000001011011100110001011111101111011222212112112211212122221211222212212112211212122211112221121112111112121111111111111", "positions_angstrom": [[1.98, 3.914, 7.803], [7.871, 2.614, 7.921], [5.545, 5.747, 6.425], [5.347, 8.179, 10.411], [4.013, 0.08, 5.845], [0.263, 0.601, 11.448], [4.081, 6.394, 9.152], [1.922, 5.288, 10.868], [9.98, 6.447, 5.043], [9.268, 4.353, 13.025], [4.756, 4.007, 8.193], [7.954, 1.684, 10.159], [0.583, 4.335, 8.533], [7.283, 9.662, 9.518], [4.992, -0.083, 14.249], [0.914, 9.46, 8.783], [7.845, 2.907, 6.306], [4.608, 9.194, 13.248], [2.205, 10.223, 9.353], [8.814, 4.104, 5.785], [8.344, 1.584, 5.471], [6.611, 7.559, 8.102], [1.002, 4.284, 5.389], [5.262, 9.753, 6.461], [1.362, 9.98, 6.269], [8.335, 0.04, 5.993], [10.143, 5.045, 5.884], [0.421, 2.552, 15.509], [5.351, 8.254, 5.838], [7.874, 4.124, 13.818], [-0.033, -0.14, 12.865], [2.798, 0.661, 8.097], [7.377, 2.593, 13.613], [8.119, 0.121, 10.511], [3.093, 4.297, 10.339], [9.176, 7.733, 5.682], [5.084, 4.227, 6.623], [10.095, 8.07, 6.978], [2.203, 3.553, 6.215], [0.196, 9.522, 7.334], [6.27, 3.27, 6.055], [4.989, 9.603, 8.048], [4.413, 4.821, 9.548], [9.394, 0.018, 7.248], [10.313, 2.152, 11.726], [5.333, 5.035, 12.312], [2.123, 1.965, 5.91], [3.754, 7.552, 10.271], [9.714, 10.41, 10.405], [6.814, 5.123, 13.028], [6.756, 10.362, 6.332], [8.835, 9.25, 5.064], [3.101, 8.977, 9.873], [7.67, -0.182, 12.034], [10.26, 2.956, 8.705], [2.582, 0.539, 6.497], [6.294, 7.138, 6.555], [6.641, -0.097, 14.405], [7.734, 7.048, 5.874], [4.812, 6.579, 12.462], [8.968, 3.994, 10.474], [10.02, 3.766, 11.756], [8.195, 4.686, 15.312], [4.304, 4.021, 12.991], [1.713, 0.543, 10.688], [10.331, 5.324, 7.486], [5.576, 4.754, 10.692], [0.865, 5.429, 9.663], [8.727, 2.825, 9.31], [4.442, 1.371, 13.924], [3.7, 4.014, 5.807], [6.036, 8.771, 9.022], [7.128, 9.681, 17.433], [2.091, 6.491, 21.102], [5.588, -0.192, 22.629], [0.34, 0.122, 20.803], [5.587, 2.615, 22.567], [10.674, 1.484, 16.82], [9.092, 1.241, 21.097], [5.502, 0.445, 17.109], [0.317, 6.595, 16.868], [2.088, -0.191, 22.624], [3.674, 2.768, 18.488], [2.578, 6.777, 11.172], [5.592, 7.868, 22.575], [5.592, 6.492, 21.106], [2.106, 1.537, 19.003], [1.888, 2.528, 14.889], [3.842, 9.157, 22.201], [3.038, 5.088, 15.366], [0.342, 9.159, 22.199], [7.385, 1.64, 16.898], [3.84, 0.123, 20.809], [9.091, 5.056, 22.627], [5.586, 5.055, 22.629], [7.345, 7.9, 20.624], [0.403, 2.646, 18.476], [0.34, 5.375, 20.807], [8.899, 0.241, 17.132], [5.634, 7.068, 18.671], [2.089, 5.055, 22.622], [3.84, 5.376, 20.807], [2.087, 2.616, 22.562], [7.34, 5.376, 20.814], [9.408, 9.138, 18.208], [3.834, 2.645, 20.612], [0.338, 3.904, 22.191], [4.714, 9.834, 18.466], [0.34, 7.896, 20.621], [9.268, 3.901, 18.484], [2.111, 5.457, 17.066], [3.836, 3.905, 22.193], [5.589, 1.241, 21.1], [9.081, 1.396, 18.952], [2.094, 6.601, 18.971], [7.342, 9.158, 22.205], [5.6, 1.852, 18.917], [2.089, 1.24, 21.093], [7.51, 7.978, 18.426], [2.094, 7.866, 22.57], [9.089, 2.617, 22.566], [0.335, 2.646, 20.608], [3.809, 3.096, 14.693], [8.336, 0.857, 13.742], [0.426, 7.871, 18.524], [3.501, 7.129, 16.785], [7.338, 2.65, 20.614], [7.341, 0.126, 20.815], [9.092, 7.868, 22.579], [9.171, -0.432, 15.261], [1.889, 9.122, 18.312], [7.339, 3.906, 22.198], [7.466, 2.813, 18.522], [3.63, 8.23, 18.496], [9.089, 6.656, 18.976], [9.095, -0.191, 22.626], [9.018, 5.31, 17.017], [1.931, 3.941, 18.378], [0.293, 3.985, 16.387], [7.679, 6.894, 16.803], [4.201, 4.68, 17.849], [3.849, 7.899, 20.619], [0.988, 4.492, 11.918], [9.092, 6.495, 21.107], [1.554, 9.071, 15.114], [8.86, 7.891, 13.523], [5.483, 4.123, 15.503], [4.507, 9.902, 15.723], [3.326, 7.47, 14.349], [5.633, 6.922, 15.042], [6.571, 8.046, 12.888], [4.158, 2.06, 16.705], [7.006, 4.575, 17.763], [1.126, 7.157, 13.55], [5.532, 5.722, 16.609], [9.723, 2.122, 14.567], [10.474, 8.527, 14.29]]}, "notes_on_the_results": {"known_limit": "Where our DFT code holds a lanthanide's 4f shell in the core, it uses pslibrary's PAW files with an added f projector. That projector was set by agreement with VASP, so a repeat in VASP isn't wholly independent. "}, "run_times": ["melt and quench of 2 cells with the learned potential PET-MAD, 64 runs (157 atoms): 1,991 to 5,179 s each on 4 vCPUs (AMD EPYC, Intel Xeon).", "r²SCAN relaxation in our DFT code, 126 runs (157 atoms): 367 to 2,082 s each on 16 vCPUs (AMD EPYC, Intel Xeon).", "HSE06 single point in our DFT code, 4 runs (157 atoms): 545 to 947 s each on 16 vCPUs (AMD EPYC)."]}